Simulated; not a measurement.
{"formula": "Hf3Ti2Sn", "space_group": "Cmmm", "property": "Bader charges", "method": {"name": "r²SCAN, with Bader's analysis of the density", "program": "our DFT code", "known_error": "In our tests on over 100 crystals, our DFT code's and VASP's mean charges of an element differed by 0.01 e in the median, and by about 0.3 e at most, in perchlorates, where our DFT code's match a calculation with all the electrons."}, "notes": ["Sites are numbered by element in the order of the structure's list, and are given only where an element's atoms differ by 0.05 e or more.", "A Bader charge is not an oxidation state: in a salt it's usually smaller, and in an alloy it also counts how the atoms share the space.", "Our own script averages the atoms' charges, and gives any maximum of the density on a bond between two like atoms of a non-metal or metalloid to those atoms.", "Electrons between the atoms, as in an electride, count as an atom's unless the density has a maximum there.", "The values leave out spin–orbit coupling.", "The remaining notes are on the crystal's structure and ground state.", "r²SCAN can give a metal moments that are too large, or that the real one lacks, and can choose the wrong order."], "values": {"mean_charges_e": {"Hf": 0.22, "Ti": 0.47, "Sn": -1.59}, "charges_of_unlike_sites_e": {"Hf1": 0.46, "Hf2": 0.1}, "mean_basin_volumes_Å3": {"Hf": 21.1, "Ti": 15.4, "Sn": 28.9}}, "structure": {"cell": {"a": 4.31, "b": 13.885, "c": 4.11}, "sites": [["Hf", "2a", 0, 0, 0], ["Hf", "4i", 0, 0.3314, 0], ["Ti", "4j", 0, 0.1739, 0.5], ["Sn", "2c", 0.5, 0, 0.5]], "relaxed_in": "r²SCAN", "starting_structure": "a calculated one from the Alexandria database"}, "ground_state": {"method": "r²SCAN", "program": "our DFT code", "energy_above_hull_meV_per_atom": 50, "magnetic_order": "antiferromagnetic"}, "run_times": {"this_property": ["Our DFT code, r²SCAN single point with Bader charges (12 atoms, 384 k-points, spin-polarised): 89 s on 16 vCPUs (Intel Xeon)."]}}